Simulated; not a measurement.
{"step": "Zr(cyclo[CCHCHCHCH])* → Zr* + cyclo[CCHCHCHCH]*", "face": "ZrSi₂(021)", "about": "Part of a network of reactions for the thermal atomic layer deposition of ZrSi2 on itself. The slab was cut from the crystal at rev-vdW-DF2's lattice (a = 3.698, b = 14.789, c = 3.674 Å), and is 8.9 Å thick, with its lowest 56% of atoms held and Si outermost. In rev-vdW-DF2 it had the lowest surface energy, by only 2.8%, of 36 endings of 9 low-index faces that aren't polar, each in its smallest cell, at chemical potentials midway between those of the film's equilibria with its two neighbouring solids. In rev-vdW-DF2's tests of this slab with Cl, CO and an adatom, a finer k-mesh than the energies' moved an energy of adsorption by up to 0.02 eV (1.3%), a wider cell (where the site was the same) by 0.03 eV (2.3%), and more held layers by 0.10 eV (7.1%), where the percentages are of those energies' mean size. By rev-vdW-DF2's static energies this ending would take up more Si even at the film's Si-poor limit, so a lone fragment here binds to a face that would probably be partly covered.", "method": "Plane-wave PAW DFT in our DFT code. rev-vdW-DF2 made the structures and vibrations, from starts that learned potentials proposed, and r²SCAN+rVV10, optB88-vdW and RPBE are single points on those structures. optB88-vdW is close kin to rev-vdW-DF2, so their agreement shows little, and RPBE has no dispersion, so it binds large fragments too weakly. A star marks what is adsorbed. Each fragment is alone in its cell on a clean face, where a film that grows is crowded and rough. Energies are electronic, with no zero-point energy unless they say so. The slab is Zr18Si36, with its lowest 30 atoms held, in a cell of 0.92 nm² by 27.5 Å, with a dipole correction. Its k-mesh is 2×2 shifted for structures and 3×3 for energies, which are extrapolated from a Gaussian smearing of 0.2 eV. Each energy had a search for lower electronic states. rev-vdW-DF2's also tested for a magnet, and the other methods have spin only where it found one. Wavenumbers are with the slab held still, so by the reduced mass the stretch of a bond to one of its atoms is too low, by up to about half where that atom is much the lighter. Reactants and products are each at their lowest found, and apart, from runs that aren't among those timed here. Atoms count as bonded within 1.22 times the sum of their covalent radii plus 0.1 Å, and hollows of different stacking aren't told apart.", "search": "The learned potential PET-MAD began 32 scans, and refined the lowest, which it also tried at 24 other places. Another learned potential climbed from 32 copies of the lowest tops. DFT tried 3 of the lowest paths, and a lower one may exist. Moves between sites and conformers are taken to be faster than the step. One calculator jumped between all these structures, which is the likely cause of any warning on its trajectory's energy.", "known_errors": ["Against 15 barriers of small molecules on Ru, Rh, Ir and NiAl, derived from measurements (three are those of functionals that match molecular beams, one of them RPBE), the mean absolute error was 0.41 eV (46% of the mean size) in rev-vdW-DF2, 0.50 (55%) in r²SCAN+rVV10, 0.35 (39%) in optB88-vdW and 0.16 (18%) in RPBE. On average rev-vdW-DF2 put the 7 from the gas 0.56 eV (77%) too low, the 5 splittings on the surface 0.29 eV (31%) too low and the 3 recombinations 0.28 eV (22%) too high. In rev-vdW-DF2, 29 differences between them of over 0.2 eV (0.87 on average) were 58% off, and 86% had the right sign. So rev-vdW-DF2 missed our pass mark (0.2 eV and 25%, with differences under 50% off and 85% right in sign). RPBE met it. Trends between faces are barely tested. No measured case had a halogen, a precursor or a large ligand, or was on Mo or a silicide.", "In all 26 whole reactions that were checked against tabulated enthalpies (of metal halides, carbonyls and RuO₄), all four methods put the way from the gaseous precursor to the film too far uphill, by a mean 1.6 to 1.9 eV a molecule (47% to 57% of the mean size). Their spread doesn't show this error, and how it's shared among the steps is unknown.", "A random 162 steps were searched again on PET-MAD alone, about three times as hard and from another seed. In rev-vdW-DF2 its top was over 0.1 eV lower (about 14% of a typical barrier) in 24, and that much higher in 11. Only 10 of the lower ones were converged saddles that lead to the products, and those were at most 0.5 eV lower.", "As a test of the program alone, VASP made r²SCAN+rVV10 single points on the same structures for 1099 steps of smaller fragments without spin. Its barriers differed from our DFT code's by a mean 0.004 eV (0.6% of their mean size), and by at most 0.03."], "outcome": "The top is a saddle that was converged on DFT's forces, with a negative curvature along its mode. DFT relaxations from its two sides gave the structures before and after it. Those could stop at 0.05 eV/Å, so either may be a shelf and no true minimum.", "top_above_the_reactants_eV": {"rev-vdW-DF2": 2.36, "r²SCAN+rVV10": 2.5, "optB88-vdW": 2.29, "RPBE": 2.18, "range": "0.32 eV, 14% of their mean size (0.21 eV without RPBE)"}, "reaction_energy_eV": {"rev-vdW-DF2": 0.97, "r²SCAN+rVV10": 1.06, "optB88-vdW": 0.95, "RPBE": 1.01, "range": "0.11 eV, 11% of their mean size (0.11 eV without RPBE)", "signs": "agree"}, "rates": {"about": "By transition-state theory, at kT/h over the highest in free energy of the top and the two sides, with no tunnelling, diffusion or count of equivalent paths. Where two fragments meet, a constant is per site, and is to be multiplied by both coverages. The adsorbate's atoms vibrate harmonically on a rigid slab, with imaginary modes and those under 50 cm⁻¹ raised to that, which understates the entropy of what is loosely bound.", "°C": [200, 300, 400], "forward": {"rev-vdW-DF2_zero_point_change_to_the_top_eV": -0.05, "rev-vdW-DF2_prefactor_over_the_top_at_300_°C_per_s": "2.8e+13", "log10_rate_constant_per_s": {"rev-vdW-DF2": [-11.2, -6.9, -3.8], "r²SCAN+rVV10": [-12.7, -8.1, -4.8], "optB88-vdW": [-10.5, -6.3, -3.3], "RPBE": [-9.3, -5.3, -2.5], "range": [3.4, 2.8, 2.3], "range_without_RPBE": [2.2, 1.8, 1.5]}}, "backward": {"rev-vdW-DF2_zero_point_change_to_the_top_eV": -0.08, "rev-vdW-DF2_prefactor_over_the_top_at_300_°C_per_s": "6.3e+13", "log10_rate_constant_per_s": {"rev-vdW-DF2": [-0.2, 2.3, 4.1], "r²SCAN+rVV10": [-0.7, 1.9, 3.7], "optB88-vdW": [0.2, 2.7, 4.4], "RPBE": [2.1, 4.2, 5.7], "range": [2.8, 2.3, 2.0], "range_without_RPBE": [0.9, 0.8, 0.7]}}}, "in_rev-vdW-DF2": {"apart": {"Zr(cyclo[CCHCHCHCH])*": "Zr to 3 Si and 3 Zr; C to 1 Si", "Zr*": "Zr to 4 Si and 3 Zr", "cyclo[CCHCHCHCH]*": "C to 1 Si and 1 Zr; C to 1 Zr (×4)"}, "along_the_path": {"before": {"eV_against_the_top_on_the_structures_mesh": -2.21, "parting_Zr1–C2_Å": 2.36, "bonded": "Zr to 4 Si and 2 Zr; C to 1 Si"}, "top": {"eV_against_the_top_on_the_structures_mesh": 0.0, "parting_Zr1–C2_Å": 2.67, "bonded": "Zr to 4 Si and 3 Zr; C to 1 Si (×2)"}, "after": {"eV_against_the_top_on_the_structures_mesh": -0.93, "parting_Zr1–C2_Å": 4.06, "bonded": "Zr to 4 Si and 3 Zr; C to 1 Si and 1 Zr; C to 1 Si"}}, "at_the_top": {"bonds_to_the_slab_Å": {"Zr1–Si(s)": [2.6, 2.67, 2.78, 3.03], "Zr1–Zr(s)": [2.94, 3.15, 3.81], "C2–Si(s)": [1.91], "C9–Si(s)": [2.39]}, "own_bonds_Å": {"Zr1–C2": 2.67, "C2–C3": 1.41, "C3–C5": 1.42, "C5–C7": 1.39, "C2–C9": 1.49, "C7–C9": 1.44}, "bader_charge_e": -0.02, "bader_charges_e": {"Zr1": 1.09, "C2": -0.85, "C3": -0.08, "C5": -0.04, "C7": -0.04, "C9": -0.22}, "work_function_eV": {"clean": 4.95, "with_it": 4.0}, "d_band_centre_of_the_bonded_atoms_when_clean_eV": 1.3, "largest_move_of_a_slab_atom_Å": 0.29, "wavenumbers_cm-1": "141i 55 88 110 139 140 177 215 266 559 574 727 766 806 811 843 886 976 1013 1057 1089 1173 1229 1312 1374 1452 3000 3083 3108 3126", "structure_Å": "Zr1 0.00 0.00 0.69; C2 -0.35 -2.59 1.19; C3 0.54 -2.94 2.23; H4 1.59 -2.65 2.28; C5 -0.09 -3.84 3.13; H6 0.37 -4.27 4.02; C7 -1.37 -4.11 2.67; H8 -2.12 -4.74 3.15; C9 -1.59 -3.39 1.44; H10 -2.57 -2.95 1.23; Si(s) 0.55 -0.03 -2.04; Zr(s) 2.84 -1.62 -1.27; Zr(s) -2.13 -0.64 -1.24; Zr(s) 0.01 2.57 -1.13; Si(s) 2.27 1.02 -0.28; Si(s) 0.21 -2.25 -0.60; Si(s) -2.36 1.80 0.12; Si(s) -1.79 -5.00 -0.31"}}, "run_times": ["a search for a fragment's poses with the learned potential PET-MAD (64 atoms): 430 s on 16 vCPUs (AMD EPYC).", "a search for a step's saddles with the learned potential PET-MAD (64 atoms): 823 s on 16 vCPUs (Intel Xeon).", "rev-vdW-DF2 search for a saddle and its ends in our DFT code, with the learned potential PET-MAD choosing the steps, 2 runs (64 atoms): 149 to 1,131 s each on 16 vCPUs (Intel Xeon).", "rev-vdW-DF2 relaxation of a slab in our DFT code (54 atoms): 18 s on 16 vCPUs (AMD EPYC).", "rev-vdW-DF2 single point on a slab in our DFT code, with a search for lower electronic states, 3 runs (54 to 64 atoms): 10 to 452 s each on 16 vCPUs (AMD EPYC, Intel Xeon).", "r²SCAN+rVV10 single point on a slab in our DFT code, with a search for lower electronic states, 2 runs (54 to 64 atoms): 147 to 227 s each on 16 vCPUs (Intel Xeon).", "optB88-vdW single point on a slab in our DFT code, with a search for lower electronic states, 2 runs (54 to 64 atoms): 24 to 75 s each on 16 vCPUs (AMD EPYC, Intel Xeon).", "RPBE single point on a slab in our DFT code, with a search for lower electronic states, 2 runs (54 to 64 atoms): 35 to 42 s each on 16 vCPUs (AMD EPYC, Intel Xeon).", "searches for saddles and their ends with a learned potential, and not DFT (64 atoms): 35 s on one shared H100.", "rev-vdW-DF2 force constants of an adsorbate by finite differences in our DFT code, 2 runs (64 atoms): 565 to 1,137 s each on 16 vCPUs (Intel Xeon)."]}